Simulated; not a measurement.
{"formula": "La3Al2VO9", "space_group": "C2/m", "property": "effective masses", "method": {"name": "r²SCAN+U without spin–orbit coupling or phonons, as the bare bands' conductivity masses, averaged over each edge's carriers at 300 K", "program": "The DFT code and BoltzTraP2 26.3.1"}, "notes": ["A carrier's mass is the harmonic mean over directions.", "The distance to the next band is the least at one k-point, among the states within 0.1 eV of the edge.", "The moments are held in their order, which a real crystal may have lost at 300 K. Another order, even of nearly the same energy, can halve or double a heavy mass.", "Values are capped at 50 mₑ. A heavier mass is only rough, and the interpolation's noise can make it far too light.", "These masses can depend strongly on the U, and with the same U two codes differed by a quarter in one of our tests. Real carriers in such a crystal may hop as small polarons, which are left out.", "The remaining notes are on the crystal's structure and ground state.", "In our tests on oxides, the gap in r²SCAN with a U missed measured ones by 0.5 eV on average, and was about as often too wide as too narrow.", "r²SCAN+U can choose the wrong magnetic order, or give one to a crystal that really has none.", "With a U, an order of the d orbitals can distort a crystal far more than it really does."], "caution": "Some of these results are doubtful; see the notes after them.", "values": {"electron_mass_mₑ": 2.3, "electron_masses_by_direction_mₑ": {"along b": 1.0, "at 20° from [101]": 3.2, "along [10−1]": "over 50"}, "electron_density_of_states_mass_mₑ": 3.9, "effective_density_of_conduction_states_at_300_K_per_cm3": 1.9e+20, "distance_to_the_next_conduction_band_of_its_spin_eV": 0.51, "hole_mass_mₑ": 14, "hole_masses_by_direction_mₑ": {"at 12° from [10−1]": 7.4, "at 23° from the normal to the ab plane": 23, "along b": 23}, "hole_density_of_states_mass_mₑ": 12, "effective_density_of_valence_states_at_300_K_per_cm3": 9.9e+20, "distance_to_the_next_valence_band_of_its_spin_eV": 0.0}, "structure": {"cell": {"a": 9.41, "b": 5.389, "c": 6.648, "beta": 90.85}, "sites": [["La", "2a", 0, 0, 0], ["La", "4i", 0.3326, 0, 0.6675], ["Al", "4i", 0.3343, 0, 0.1617], ["V", "2c", 0, 0, 0.5], ["O", "2b", 0, 0.5, 0], ["O", "4e", 0.25, 0.25, 0], ["O", "4i", 0.1765, 0, 0.3308], ["O", "8j", 0.0805, 0.2552, 0.6753]], "relaxed_in": "r²SCAN+U (U = 1 eV on V)", "starting_structure": "a calculated one from the Alexandria database"}, "ground_state": {"method": "r²SCAN+U", "program": "dft", "energy_above_hull_meV_per_atom": 24, "magnetic_order": "antiferromagnetic"}, "notes_on_the_results": {"notes": ["Electrons: 1.00 mₑ along b, 3.20 at 20° from [101] and 490 along [10−1], with a harmonic mean of 2.29. Their density-of-states mass, with all bands and valleys, is 3.87 mₑ. At the edge's own wavevector, the next band of its spin lies 0.51 eV higher. Among the states within 0.1 eV of the edge, that vertical distance is no smaller.", "HSE06 puts a band edge in another valley, so the masses may differ from these.", "The gap of these bands, 1.26 eV, is well under HSE06's, 2.69, but HSE06 can overstate the gaps of such compounds, so either may be the nearer.", "The magnetic cell is twice as large as the crystal's primitive cell. That folds the bands, so the next band can be the same one, brought from another wavevector.", "The remaining notes are on the crystal's structure and ground state.", "The crystal's relaxation began in space group P-3m1 with 15 atoms in the primitive cell, and didn't keep that symmetry."], "on_the_method": {"known_error": "We have no test on magnets or on bands as narrow as its holes', whose masses depend strongly on the functional and the U, and whose real carriers often hop as small polarons."}}, "run_times": {"this_property": ["r²SCAN+U single point with band energies, 5 runs (30 atoms, 144 k-points, spin-polarised): from 52 s (bands at 99 k-points) to 3.6 min (bands at 320 k-points) on 16 vCPUs (AMD EPYC), summing to 9.4 min.", "BoltzTraP2, band interpolation and Boltzmann transport (30 atoms, 6 bands, 377 irreducible k-points): 5 s on 4 vCPUs (AMD EPYC).", "Together these used 2.5 vCPU-hours."]}}